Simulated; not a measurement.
{"formula": "Y3Mg2Au3In", "space_group": "Amm2", "property": "surface energy and work function", "of": {"face": "(1 3 1)", "terminations": ["MgAu, with Y at 0.50 Å beneath it as cut", "2 Au, with 2 Y at 0.24 Å beneath it as cut"]}, "method": {"name": "r²SCAN on a slab", "program": "dft", "known_error": "In our r²SCAN tests, work functions were 0.2 eV too low on average and up to 0.7 (37 faces of 16 crystals), and five elements' mean surface energies within 21% of measurement; compounds' are untested."}, "notes": ["The surface stress is rough: in our test on one face of a metal, it went from 0.8 to 1.9 N/m with the mesh and the thickness.", "The slab's two sides differ, so its energy and stress are their means, and any pair of numbers is in the order of the terminations.", "The slab is bare and stoichiometric. A learned potential (PET-OMat) chose its cut and starting positions, from which r²SCAN relaxed it, with its middle held. A reconstruction may have been missed, and no other thickness was tried.", "The values leave out spin–orbit coupling."], "values": {"mean_surface_energy_J_per_m2": 1.07, "work_function_eV": [3.75, 3.54], "mean_tensile_surface_stress_averaged_over_directions_N_per_m": 0.8, "outer_atoms_move_out_from_slab_middle_A": [{"Mg": -0.04, "Au": -0.12}, {"Au": -0.24}]}, "structure": {"cell": {"a": 4.048, "b": 13.144, "c": 7.668}, "sites": [["Y", "2a", 0, 0, 0], ["Y", "4d", 0, 0.2027, 0.3788], ["Mg", "4e", 0.5, 0.1241, 0.7093], ["Au", "2a", 0, 0, 0.6012], ["Au", "4e", 0.5, 0.1699, 0.0791], ["In", "2b", 0.5, 0, 0.3348]], "relaxed_in": "r²SCAN", "starting_structure": "a guess, made by putting other elements into another crystal's structure, and relaxing or resizing it with learned potentials", "slab": {"atoms": 36, "thickness_A": 11.1, "surface_cell": {"a": 8.62, "b": 8.67, "gamma": 100.0}}}, "ground_state": {"method": "r²SCAN", "program": "dft", "energy_above_hull_meV_per_atom": 0, "magnetic_order": "none"}, "notes_on_the_results": {"notes": ["The cut breaks 9.5 Y–Au (3.04 to 3.16 Å), 8.2 Y–Mg (3.31 to 3.42 Å), 4.1 Mg–Au (2.73 to 2.89 Å), 4.1 Y–In (3.27 to 3.36 Å), 2.7 Au–In (2.88 to 2.97 Å), 1.4 Mg–In (3.30 Å) and 1.4 Mg–Mg (3.26 Å) bonds per nm², for the two new faces together.", "Another cut of this face gives 1.15 J/m², as the mean of its two sides."]}, "run_times": {"this_property": ["The learned potential PET-OMat, first guess at the structure, which DFT may not use (9 atoms): 11 s on 4 vCPUs (AMD EPYC).", "The learned potential PET-OMat, screening and relaxations of candidate slabs, 3 runs (at most 112 atoms): from 30 s (1 face) to 3.2 min (12 faces) on 16 vCPUs, summing to 4.8 min.", "r²SCAN relaxation in a fixed cell, 6 runs (cell with vacuum): from 34 s (18 atoms, 45 k-points, 4 steps) to 12 min (72 atoms, 15 k-points, 6 steps) on 16 vCPUs (Intel Xeon), summing to 20 min.", "r²SCAN single point, 11 runs: from 41 s (9 atoms, 1,120 k-points) to 7.7 min (72 atoms, 28 k-points, cell with vacuum) on 16 vCPUs (Intel Xeon), summing to 26 min.", "Together these used 13 vCPU-hours.", "These runs were for 6 cuts of its faces together."]}}